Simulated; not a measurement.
{"formula": "Pd6Si", "space_group": "Cmcm", "property": "Bader charges", "method": {"name": "r²SCAN, with Bader's analysis of the density", "program": "our DFT code", "known_error": "In our tests on over 100 crystals, our DFT code's and VASP's mean charges of an element differed by 0.01 e in the median, and by about 0.3 e at most, in perchlorates, where our DFT code's match a calculation with all the electrons."}, "notes": ["A Bader charge is not an oxidation state: in a salt it's usually smaller, and in an alloy it also counts how the atoms share the space.", "Our own script averages the atoms' charges, and gives any maximum of the density on a bond between two like atoms of a non-metal or metalloid to those atoms.", "Electrons between the atoms, as in an electride, count as an atom's unless the density has a maximum there."], "values": {"mean_charges_e": {"Pd": -0.16, "Si": 0.99}, "mean_basin_volumes_Å3": {"Pd": 15.6, "Si": 9.7}}, "structure": {"cell": {"a": 7.686, "b": 6.396, "c": 8.407}, "sites": [["Pd", "8e", 0.1813, 0, 0], ["Pd", "8f", 0, 0.3422, 0.0953], ["Pd", "8g", 0.175, 0.7065, 0.25], ["Si", "4c", 0, 0.0201, 0.25]], "relaxed_in": "r²SCAN", "starting_structure": "a calculated one from the Alexandria database"}, "ground_state": {"method": "r²SCAN", "program": "our DFT code", "energy_above_hull_meV_per_atom": 44, "magnetic_order": "none"}, "run_times": {"this_property": ["Our DFT code, r²SCAN single point with Bader charges (14 atoms, 500 k-points): 21 s on 16 vCPUs (AMD EPYC)."]}}